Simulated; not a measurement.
{"formula": "Cr3B7O13I", "space_group": "F-43c", "property": "magnetic ground state among collinear orders", "method": {"name": "r²SCAN+U (U = 1 eV on Cr)", "program": "dft", "known_error": "On oxides and halides with a U in our tests, it told rightly whether a magnet has a net moment or is an antiferromagnet in 158 of 184, missed measured ordered moments by 0.3 μB on average, and gave an order to 10 of 11 that really have none. Its competing phases and elements may have used any of our builds. Put on one zero, their energies agreed within 0.13 meV per atom in nine of ten, but about one magnetic run in fifty ended in another state."}, "notes": ["The moments are spins alone, and a site's is that within a sphere whose radius is about 0.4 of its atom's shortest bond.", "The values with spin–orbit coupling rest on a further run, with no atom moved and the spins started along c. All the others leave it out.", "In our tests on oxides, the gap in r²SCAN with a U missed measured ones by 0.5 eV on average, and was about as often too wide as too narrow."], "caution": "Some of these results are doubtful; see the notes after them.", "values": {"magnetic_order": "antiferromagnetic", "kind_of_order_is_decided_in_this_method": true, "net_moment_μB_per_formula_unit": 0.0, "site_moments_μB": {"Cr": [3.15, -3.15]}, "with_spin_orbit": {"sizes_of_spin_moments_μB": {"Cr": 3.15}}, "without_it_on_the_same_k_points": {"sizes_of_spin_moments_μB": {"Cr": 3.15}}, "list_of_orders": [{"order": "the ground state's order (spins opposed in half of the Cr–Cr pairs at 4.31 Å, all of the other Cr–Cr pairs at 6.10 Å and all of the bridged Cr–Cr pairs at 6.10 Å)", "energy_meV_per_magnetic_atom": -33}, {"order": "spins opposed in half of the Cr–Cr pairs at 4.31 Å, 2/3 of the other Cr–Cr pairs at 6.10 Å and 2/3 of the bridged Cr–Cr pairs at 6.10 Å", "energy_meV_per_magnetic_atom": -23}, {"order": "spins opposed in 1/4 of the Cr–Cr pairs at 4.31 Å, half of the other Cr–Cr pairs at 6.10 Å and half of the bridged Cr–Cr pairs at 6.10 Å", "energy_meV_per_magnetic_atom": -16.5}, {"order": "parallel spins", "energy_meV_per_magnetic_atom": 0}]}, "structure": {"cell": {"a": 12.191}, "sites": [["Cr", "24c", 0, 0.25, 0.25], ["B", "24d", 0.25, 0, 0], ["B", "32e", 0.0798, 0.0798, 0.0798], ["O", "8a", 0, 0, 0], ["O", "96h", 0.0193, 0.0958, 0.6795], ["I", "8b", 0.25, 0.25, 0.25]], "relaxed_in": "r²SCAN+U (U = 1 eV on Cr)", "starting_structure": "a measured one from the Crystallography Open Database"}, "ground_state": {"method": "r²SCAN+U", "program": "dft", "energy_above_hull_meV_per_atom": 0}, "notes_on_the_results": {"notes": ["By their coarse meshes of k-points, the list's energies can be several meV off.", "The lowest calculated mixture of competing phases rests on the fitted energy of Cr, with which that metal's compounds are usually off by 0.1 eV for each of its atoms, and seldom by over 0.3. Alloys and other metal-rich compounds of Cr are left out in r²SCAN+U, and one of them might lower the mixture.", "Spins are opposed in half of the Cr–Cr pairs at 4.31 Å and in all at 6.10 Å. The spins form alternating (111) layers, 3.5 Å apart. The pairs that I bridges at over 140° are Cr–I–Cr at 6.10 Å (180°), all opposed.", "This is the lowest state found from nine collinear starts. The list's distances and energies, per Cr, are from rougher runs with fewer k-points, on the structure relaxed from parallel spins. With the full k-points, and relaxed only where that promised a gain, this state lies 33 meV per Cr below parallel spins. Relaxing this order promised next to no gain, so its structure is the one to which the parallel start relaxed. The list leaves out further states, from −13.8 up.", "The electrons with a U may settle in several states, and this is the lowest that a search found in this cell."]}}